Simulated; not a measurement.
{"formula": "Co5Al", "space_group": "Cmmm", "property": "relaxed structure and formation energy", "method": {"name": "r²SCAN", "program": "dft", "known_error": "On magnetic metals in our tests, it missed measured formation enthalpies by 0.08 eV per atom and volumes by 2% on average. Its competing phases and elements may have used any of our builds. Put on one zero, their energies agreed within 0.13 meV per atom in nine of ten, but about one magnetic run in fifty ended in another state."}, "notes": ["A learned potential took the relaxation's first steps, and DFT finished it. No distortion of lower symmetry was looked for, except any that an order of spins or orbitals brings, so the crystal may be unstable against one.", "The hull is built from a list of measured and predicted phases of these elements, in the same method. Most of those were relaxed by a learned potential and then loosely by DFT, which in a few left the potential's cell as it was.", "In our tests the cohesive energies of 22 transition metals missed by 0.4 eV per atom on average, and a compound carries its elements' errors in proportion.", "The states at the Fermi level are averaged over about 0.1 eV.", "A label such as Co1 counts that element's sites, in the structure's order.", "The formation energy is relative to ferromagnetic fcc Co (lower in r²SCAN than its usual form) and fcc Al.", "Our list of phases has no other structure of this formula, so none was compared.", "r²SCAN puts the magnetic metals Cr, Fe and Co too low in energy beside many of their compounds, so one that has been made can seem unstable, most of all where that element is among its competing phases. In our tests, the formation energies of CoSb, Co₂P, Zr₂Co, HfCo₂, FeGe, FeSi and Cr₃Si lay about 0.1 to 0.2 eV per atom above measured ones, but those of Pt's alloys with Cr or Fe (CrPt₃, FePt, FePt₃ and Fe₃Pt) lay about as far below.", "r²SCAN can give a metal moments that are too large, or that the real one lacks, and can choose the wrong order."], "structure": {"cell": {"a": 2.833, "b": 12.013, "c": 3.975}, "sites": [["Co", "2a", 0, 0, 0], ["Co", "4i", 0, 0.3336, 0], ["Co", "4j", 0, 0.1694, 0.5], ["Al", "2c", 0.5, 0, 0.5]], "relaxed_in": "r²SCAN", "before_relaxation": {"source": "a calculated one from the Alexandria database", "space_group": "Amm2", "cell": {"a": 4.054, "b": 2.587, "c": 12.862}, "sites": [["Co", "2a", 0, 0, 0], ["Co", "2a", 0, 0, 0.3297], ["Co", "2a", 0, 0, 0.6639], ["Co", "2b", 0.5, 0, 0.1174], ["Co", "2b", 0.5, 0, 0.7768], ["Al", "2b", 0.5, 0, 0.4493]]}}, "values": {"formation_energy_eV_per_atom": -0.147, "energy_above_hull_meV_per_atom": 32, "cohesive_energy_eV_per_atom": 4.68, "band_gap_eV": 0.0, "states_at_fermi_level_per_eV_per_atom": 0.78, "unenhanced_sommerfeld_coefficient_mJ_per_K2_per_mol_of_atoms": 1.84, "density_g_per_cm3": 7.9, "volume_Å3_per_atom": 11.27, "magnetic_order": "ferromagnetic", "kind_of_order_is_decided_in_this_method": true, "net_moment_μB_per_formula_unit": 8.84, "dimensions_of_bonding": 3, "is_polar": false, "nearest_neighbours_Å": {"Co–Co": 2.4, "Co–Al": 2.44}, "neighbours": {"Co1": "4 Al at 2.44 Å and 10 Co (4 at 2.45, 2 at 2.83 and 4 at 2.84 Å)", "Co2": "12 Co (8 at 2.44 to 2.46 and 4 at 2.80 to 2.83 Å) and 2 Al at 2.82 Å", "Co3": "12 Co (6 at 2.40 to 2.44 and 6 at 2.80 to 2.84 Å) and 2 Al at 2.48 Å", "Al": "12 Co (4 at 2.44, 4 at 2.48 and 4 at 2.82 Å) and 2 Al at 2.83 Å"}, "lowest_mixture_of_other_formulas": [{"formula": "Co", "share_of_atoms": 0.667}, {"formula": "CoAl", "space_group": "Pm-3m", "share_of_atoms": 0.333, "formation_energy_eV_per_atom": -0.537, "structure_is_from": "the Materials Project"}], "energy_above_that_mixture_meV_per_atom": 32}, "notes_on_the_results": {"notes": ["The crystal's relaxation began in space group Amm2 with 6 atoms in the primitive cell, and ended within 0.03 Å of the higher symmetry of space group Cmmm."]}, "run_times": {"relaxation_and_ground_state": ["The learned potential PET-OMat, first guess at the structure, which DFT may not use (6 atoms): 8 s on 4 vCPUs (Intel Xeon).", "r²SCAN single point, 26 runs: from 12 s (6 atoms, 450 k-points, light settings) to 81 s (12 atoms, 270 k-points, spin-polarised, light settings) on 4 vCPUs (Intel Xeon), summing to 13 min.", "r²SCAN single point, 13 runs (12 atoms, spin-polarised): from 7 s (225 k-points, light settings) to 39 s (378 k-points, light settings) on 16 vCPUs, summing to 3.7 min.", "r²SCAN relaxation, 6 runs (spin-polarised): from 12 s (6 atoms, 560 k-points, 5 steps) to 39 s (6 atoms, 560 k-points, 9 steps) on 16 vCPUs, summing to 2.4 min.", "r²SCAN single point with band energies (6 atoms, 1,280 k-points, bands at 561 k-points, spin-polarised): 12 s on 16 vCPUs (AMD EPYC).", "Together these used 2.6 vCPU-hours."]}}